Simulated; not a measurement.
{"formula": "YFe2", "space_group": "Fd-3m", "property": "orbital make-up of the electronic states", "method": {"name": "r²SCAN, with Löwdin's projections of the states", "program": "our DFT code", "known_error": "In our tests on 61 crystals, our DFT code and VASP agreed within 0.05 eV on a centre and 1 point on a share nine times in ten, but another choice of orbitals often changes a share by 10 to 60% of itself, and typically moves a centre by 0.1 eV, or by 0.3 for an early metal's d and 0.7 for a metal's p."}, "notes": ["Our DFT code projects the states on free atoms' orbitals, made orthogonal by Löwdin's method, and our own script averages over energy, so counts and shares are approximate.", "A shell's centre is the mean energy of the middle 80% of its filled states, over all its element's atoms, and its marks are the means around their 10% and 90% points. Its count includes its share of the bonds, so a formally empty shell has one too.", "Energies are from the Fermi level, and states are counted down to −12 eV, or −17 for Y 4d. A shell may have gaps between its marks, so its centre is a mean and needn't be a level. Weight in a distant band can pull a mark far out, and the centre too.", "Densities of states are of both spins, and are converged to about 5%, except beside narrow peaks and in dips. Those at the Fermi level are averaged over about 0.1 eV, so beside a steep edge they take in its tail.", "The rest of the states lies in shells that aren't named, such as most elements' outer s, or in no orbital, as between the atoms. Most metals' empty p shells aren't projected on, so their neighbours' counts and shares take in part of that weight.", "The d shell of Y is wide enough to take in part of the neighbours' states, so its weight in the filled states and at the Fermi level can be too high.", "The remaining notes are on the crystal's structure and ground state.", "r²SCAN puts the magnetic metals Cr, Fe and Co too low in energy beside many of their compounds, so one that has been made can seem unstable, most of all where that element is among its competing phases.", "r²SCAN can give a metal moments that are too large, or that the real one lacks, and can choose the wrong order."], "structure": {"origin_choice": 2, "cell": {"a": 7.36}, "sites": [["Y", "8a", 0.125, 0.125, 0.125], ["Fe", "16d", 0.5, 0.5, 0.5]], "relaxed_in": "r²SCAN", "starting_structure": "a calculated one from the Materials Project"}, "values": {"filled_shells": {"Y 4d": {"electrons_per_atom": 2.4, "centre_eV": -1.7, "lower_mark_eV": -3.8, "upper_mark_eV": -0.2}, "Fe 3d": {"electrons_per_atom": 6.8, "centre_eV": -2.01, "lower_mark_eV": -3.4, "upper_mark_eV": -0.4}}, "states_at_the_fermi_level_per_eV_per_atom": 1.14, "mean_states_per_eV_per_atom_in_ranges_from_the_fermi_level": {"−1.5 to 0 eV": 1.43, "−0.3 to 0 eV": 1.62, "0 to 0.3 eV": 0.49, "0 to 1.5 eV": 0.6}, "shares_at_the_fermi_level_percent": {"Fe 3d": 55, "Y 4d": 22, "the rest": 22}, "states_at_the_fermi_level_per_eV_per_atom_of_its_element": {"Y 4d": 0.76, "Fe 3d": 0.94}}, "ground_state": {"method": "r²SCAN", "program": "our DFT code", "energy_above_hull_meV_per_atom": 56, "magnetic_order": "ferrimagnetic"}, "notes_on_the_results": {"notes": ["Within 1.5 eV of the Fermi level the density of states, per eV and atom and averaged over about 0.1 eV, is highest (2.23) at −0.60 eV. It stays above half of that from −0.93 to +0.03 eV. Within 1.5 eV of the Fermi level it is lowest (0.21) at +0.25 eV."]}, "run_times": {"this_property": ["Our DFT code, r²SCAN single point with density of states (6 atoms, 9×9×9 k-mesh, 16×16×16 k-mesh for the density of states, spin-polarised): 11 s on 16 vCPUs (AMD EPYC)."]}}